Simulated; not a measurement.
{"formula": "Sc4BiSbTe2", "space_group": "P2/m", "property": "optical response and colour of a metal", "method": {"name": "r²SCAN+rVV10", "program": "dft", "known_error": "In our tests on 21 metals, its reflectance near 633 nm missed the measured one by 4 percentage points in the median, but by 19 to 28 in copper, TiN and AuAl₂, and in an earlier test by 38 in VN."}, "notes": ["The spectrum is that of independent particles, without local fields or spin–orbit coupling. The free electrons' damping isn't calculated, but taken as 0.1 eV. The transitions between bands are smeared by 0.1 eV, and their lifetimes, which would smooth peaks and dips, are left out.", "A reflectance is a flat surface's at normal incidence, and the colour is that of its mirror reflection in daylight. They and ε are means over polarisations. The film is free-standing and has that mean ε, and the sunlight is AM1.5G. The sphere is far smaller than the wavelength, and a value for a range is a mean over photon energy.", "The lowest plasmon is taken as the first energy at which ε₁ rises through zero with an ε₂ under 2, or under 5 if that zero is sharp. The strongest peak of energy loss can lie far higher. Over 8 eV ε₁ often grazes zero, so the plasmon can be many eV wide, and another zero could have counted. Its energy hasn't been tested against measurement."], "structure": {"cell": {"a": 7.216, "b": 4.165, "c": 7.226, "beta": 109.43}, "sites": [["Sc", "2m", 0.2404, 0, 0.7415], ["Sc", "2n", 0.2442, 0.5, 0.2534], ["Bi", "1a", 0, 0, 0], ["Sb", "1f", 0, 0.5, 0.5], ["Te", "1e", 0.5, 0.5, 0], ["Te", "1g", 0.5, 0, 0.5]], "relaxed_in": "r²SCAN+rVV10", "starting_structure": "a calculated one from the Alexandria database"}, "values": {"unscreened_plasma_energy_of_free_electrons_eV": 4.02, "least_unscreened_plasma_energy_over_polarisations_eV": 3.92, "polarisation_of_plasmon_and_onset": "none, as they are those of the mean ε", "lowest_plasmon_eV": 16.05, "interband_onset_eV": null, "reflectance_percent": {"450 nm": 37, "550 nm": 36, "633 nm": 34, "650 nm": 34}, "permittivity_at_633_nm": {"ε1": 6.9, "ε2": 9.1}, "interband_ε2": {"0.5 eV": 5.0, "0.75 eV": 3.9, "1 eV": 5.3, "1.25 eV": 7.4, "1.5 eV": 8.1, "2 eV": 9.0, "3 eV": 11, "5 eV": 8.0}, "colour_CIELAB": {"L*": 66, "a*": 0, "b*": -2, "C*": 2}, "sunlight_absorbed_by_an_opaque_piece_percent": 60, "daylight_through_a_10_nm_film_percent": 41, "width_of_hyperbolic_range_eV": 0.0, "absorption_of_a_small_sphere_in_water_um2_per_um3": {"400 to 700 nm": 13, "700 to 1350 nm": 10}, "mean_interband_ε2_from_800_to_2500_nm": 5.8}, "ground_state": {"method": "r²SCAN+rVV10", "program": "dft", "energy_above_hull_meV_per_atom": 38, "magnetic_order": "none"}, "notes_on_the_results": {"notes": ["The free electrons' plasma energy is 4.02 eV (4.1 along b, 4.0 at 4° from a and 3.9 nearly perpendicular to the ab plane). The mean ε₁ first rises through zero at 1.05 eV, but with an ε₂ of 7.1 that is too damped to count as a plasmon. The lowest zero that is sharp, or has little loss, is the plasmon at 16.05 eV.", "Up to 8 eV, the mean ε₂ of the transitions between bands has local peaks of 12 at 4.0 eV and 7.7 at 6.9 eV. It is already over 1 at 0.3 eV, the lowest energy that is looked at, so no onset is given. A clear window, in which it stays under 1 just above the plasmon, is looked for only where the plasmon lies under 5 eV.", "Between 0.5 and 5 eV, a small sphere of it in water absorbs with its most prominent peak at 0.96 eV, where its cross-section for each volume is 15 μm² per μm³ and ε is −3.3 + 6.5i for the polarisation that absorbs most. By 5 eV that cross-section has risen further, to 57. The sphere's plasmon needs ε₁ near −3.5 and a small ε₂.", "From 4.54 eV to 5.68 eV, ε₁ is negative for one polarisation and positive for another, and that is the widest of several such stretches. But to count as hyperbolic it has to be larger in size than ε₂ in both, and no such range is 0.05 eV wide. Within that stretch it comes nearest at 5.33 eV, where ε is −0.71 + 7.5i at 4° from c and 0.73 + 7.5i nearly perpendicular to the bc plane."]}, "run_times": {"this_property": ["r²SCAN+rVV10 single point with independent-particle optics (8 atoms, 288 k-points, 72-point k-mesh for the optics, 131 bands, k·p interpolation between the k-points): 36 s on 16 vCPUs (AMD EPYC)."]}}